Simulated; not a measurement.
{"material": "monolayer α-In₂Se₃ (tetrahedral In down) on PtTe₂", "family": "contacts to monolayer semiconductors", "design": {"channel": "tetra-down-In2Se3", "contact": "PtTe2", "face": null}, "system": "monolayer α-In₂Se₃ (tetrahedral In down) on PtTe₂", "channel": "α-In₂Se₃ (tetrahedral In down)", "contact": "PtTe₂", "contact_structure": "1T", "contact_face": "(0001)", "method": "One unstrained sheet on a slab of the contact, relaxed in r²SCAN+rVV10 by our DFT code, with 0.1 eV of Gaussian smearing, from a structure that the learned potential PET-MAD had chosen and relaxed. The free sheet's HSE06 band edges, with spin–orbit shifts from r²SCAN in VASP, are placed by the electrostatic potential at the sheet's innermost atoms. The values are the cells' weighted mean.", "check_against_measurements": {"summary": "Against published spectra of 18 monolayers on clean conductors (such as those of Bruix et al.), hole barriers were 0.20 eV off (root mean square, and 0.64 at worst), and the change from one channel to another 0.13 eV off, while three monolayer transistors' electron barriers (Xing et al. and Liu et al.) were 0.16 to 0.63 eV under the calculated ones. The change from one contact to another is much less sure: in those spectra it was 0.23 eV off, no better than predicting no change (0.20), and in devices, mostly of thicker flakes that were calculated as one sheet, it was 0.34 eV off against 0.42, a gain that rests on one laboratory's series, with only 5 of 14 large calculated changes measured at half their size or more. One more measured contact gave no result, as its relaxation didn't settle. A later comparison, with one spectrum each of MoSSe, WSSe, PtTe₂, phosphorene, arsenene and PbI₂ (such as that of Sakano et al.), was worse: their hole barriers were 0.38 eV off (0.73 for phosphorene), and a change of channel 0.41 eV, against 0.73 for predicting none. Beyond those, only the dichalcogenides of Mo and W, PtSe₂, InSe and GaSe were compared. The other properties, the metallic compounds and most of the other contacts weren't.", "properties": {"electron barrier": {"bar": "missed, with an error of 0.23 eV in a change of contact in spectra, against 0.20 for predicting no change, though it met the bar in devices and, over all the spectra, for a change of channel", "least_change_taken_as_resolved": "0.45 eV"}, "hole barrier": {"bar": "missed, with an error of 0.23 eV in a change of contact in spectra, against 0.20 for predicting no change, though it met the bar in devices and, over all the spectra, for a change of channel", "least_change_taken_as_resolved": "0.45 eV"}}, "failed": {"a barrier's change between two contacts, against spectra": "an error in a change of 0.23 eV, against a bar of 0.40 and 0.20 for predicting no change, though it beat that against devices"}}, "limits": "This is an ideal, clean and static contact to an undoped sheet, unlike a metal that is evaporated straight onto one. The free sheet's edges are moved rigidly, which leaves out the contact's screening of the gap and the mixing of their states. Barriers read from transistors can be far lower. Only pure Fe, Co and Ni have spin, and no charge density wave is looked for, though a contact's free top layer can relax into one. The sheet can shift one thin slab's work function by up to about 0.3 eV.", "notes": ["its edges are moved with the potential at its middle, so once carriers enter a band that lies on one side, the barriers can be off by about 0.3 eV"], "definitions": "The electron barrier is the sheet's conduction edge less the Fermi level, and the hole barrier the Fermi level less its valence edge. The spacing is between the two facing planes of atoms. The work of separation parts the two without letting either relax.", "free_sheet": {"structure": "α", "lattice_A": [4.028, 4.028], "ionisation_energy_eV": 5.498, "electron_affinity_eV": 3.96}, "values": {"electron_barrier_eV": 0.34, "hole_barrier_eV": 1.198, "work_function_of_slab_underside_eV": 4.362, "vacuum_level_change_on_adding_sheet_eV": 1.304, "rigid_work_of_separation_J_per_m2": 0.303, "spacing_between_outer_planes_A": 3.043}, "cells": [{"contact_thickness": "2 layers", "contact_strains": [-0.0034, -0.0034], "area_A2": 14.05, "weight": 1, "values": {"electron_barrier_eV": 0.34, "hole_barrier_eV": 1.198, "work_function_of_slab_underside_eV": 4.362, "vacuum_level_change_on_adding_sheet_eV": 1.304, "rigid_work_of_separation_J_per_m2": 0.303, "spacing_between_outer_planes_A": 3.043}, "largest_force_eV_per_A": 0.003, "structure_from_learned_potential": {"cell_A": [[4.028, 0.0, 0.0], [-2.014, 3.488, 0.0], [0.0, 0.0, 32.173]], "symbols": ["Se", "In", "Se", "In", "Se", "Te", "Pt", "Te", "Te", "Pt", "Te"], "positions_A": [[0.009, 2.326, 18.415], [0.004, 4.65, 19.669], [0.068, 4.668, 22.174], [2.096, 3.502, 23.872], [0.082, 2.339, 25.173], [-0.0, 0.005, 15.365], [2.015, 1.168, 13.989], [0.001, 2.332, 12.614], [0.0, 0.0, 9.767], [2.014, 1.163, 8.393], [0.0, 2.326, 7.0]]}, "structure_after_dft": {"cell_A": [[4.028, 0.0, 0.0], [-2.014, 3.488, 0.0], [0.0, 0.0, 32.173]], "symbols": ["Se", "In", "Se", "In", "Se", "Te", "Pt", "Te", "Te", "Pt", "Te"], "positions_A": [[0.022, 2.33, 18.34], [0.022, 4.656, 19.584], [0.033, 4.657, 22.094], [2.05, 3.495, 23.777], [0.036, 2.332, 25.089], [0.007, 0.001, 15.297], [2.021, 1.164, 13.917], [0.006, 2.327, 12.566], [0.0, 0.0, 9.953], [2.014, 1.163, 8.607], [0.0, 2.326, 7.214]]}}], "notes_on_the_results": {"notes": ["the sheet is polar, so its ionisation energy and affinity are those of the side that faces the contact; on the free sheet's far side the vacuum level differs from that side's by +1.36 eV, in r²SCAN"]}, "run_times": ["starting structure from the learned potential PET-MAD (11 atoms): 28 s on 16 vCPUs (AMD EPYC).", "r²SCAN+rVV10 relaxation in our DFT code (11 atoms): 82 s on 16 vCPUs (AMD EPYC).", "r²SCAN+rVV10 single point in our DFT code (11 atoms): 47 s on 16 vCPUs (Intel Xeon).", "r²SCAN+rVV10 single points on the whole and its two parts in our DFT code (11 atoms): 31 s on 16 vCPUs (AMD EPYC)."]}